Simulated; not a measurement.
{"formula": "Y2CoPdO6", "space_group": "P2_1/c", "property": "magnetic ordering temperature, exchange couplings and magnons", "method": {"name": "r²SCAN+U (U = 2.3 eV on Co) fit to collinear orders' energies, with a classical Monte Carlo", "program": "The DFT code and UppASD 6.0.2", "known_error": "On oxides and fluorides with a U it was mostly too low, and came within a quarter of the measured ordering temperature for 7 of 9 in our first test but only 1 of 11 in a second, where it gave 0.1 to 2 times the measured one, and it was far too high for a ferromagnetic iodide."}, "notes": ["These values belong to the calculated collinear order, which may well not be the real one, and another order would have others.", "The couplings are from the energies of collinear orders, with the relaxed crystal held. 18 runs were made, in cells of up to 40 atoms. The k-meshes have 24 to 48 points.", "The model leaves out anisotropy, which can hold a collinear order against a small gain.", "The Curie–Weiss temperature is much rougher than an ordering temperature, and can have the wrong sign where couplings compete.", "A coupling's neighbours are the number of such pairs that an atom of its first site has, on average.", "With the same couplings, quantum spins S would have mean-field and Curie–Weiss temperatures (S + 1)/S times as large as these classical ones.", "With a U the couplings and magnons may still be too strong. Classical spins order too low, which can hide that in the temperature.", "The remaining notes are on the crystal's structure and ground state.", "In our tests on oxides, the gap in r²SCAN with a U missed measured ones by 0.5 eV on average, and was about as often too wide as too narrow.", "r²SCAN+U can choose the wrong magnetic order, or give one to a crystal that really has none."], "caution": "Some of these results are doubtful; see the notes after them.", "values": {"neel_temperature_K": null, "mean_field_temperature_K": null, "curie_weiss_temperature_K": -1.9, "model_keeps_the_order": false, "magnon_bandwidth_meV": null, "mean_spins_with_what_they_induce_μB": {"Co": 3.0}, "chief_couplings": [{"pair": "Co–Co", "distance_Å": 5.27, "neighbours": 2, "spins": "opposed", "J_meV": -0.42}, {"pair": "Co–Co", "distance_Å": 5.43, "neighbours": 4, "spins": "half opposed", "J_meV": 0.41}, {"pair": "Co–Co", "distance_Å": 5.43, "neighbours": 4, "spins": "half opposed", "J_meV": -0.05}, {"pair": "Co–Co", "distance_Å": 5.7, "neighbours": 2, "spins": "parallel", "J_meV": -0.28}, {"pair": "Co–Co", "distance_Å": 7.6, "neighbours": 2, "spins": "parallel", "J_meV": 0.57}, {"pair": "Co–Co", "distance_Å": 7.77, "neighbours": 2, "spins": "opposed", "J_meV": -0.84}]}, "structure": {"cell": {"a": 5.271, "b": 5.704, "c": 9.243, "beta": 124.73}, "sites": [["Y", "4e", 0.2263, 0.0761, 0.7499], ["Co", "2a", 0, 0, 0], ["Pd", "2d", 0.5, 0, 0.5], ["O", "4e", 0.1296, 0.1893, 0.4418], ["O", "4e", 0.2563, 0.6976, 0.4392], ["O", "4e", 0.3711, 0.0459, 0.251]], "relaxed_in": "r²SCAN+U (U = 2.3 eV on Co)", "starting_structure": "a calculated one from the Alexandria database"}, "ground_state": {"method": "r²SCAN+U", "program": "dft", "energy_above_hull_meV_per_atom": 21, "magnetic_order": "antiferromagnetic"}, "notes_on_the_results": {"notes": ["They are fitted to E = −Σ J e·e over pairs of unit vectors, so a positive J favours parallel spins. There are 7 couplings, out to 9.2 Å, which take in those of longer bonds. Of the couplings, 1 is too small to tell from none, and taken as none. The fit has no separate term for one bond within that reach. The fit misses the energies by 0.01 meV per spin, where those energies span 3.7 meV per spin.", "All of one atom's couplings add up to: Co +3.09 meV. In such a sum each counts as positive where it favours this order. In the model, parallel spins lie 1.8 meV per spin above this order, with the structure held.", "Cooled in UppASD, the model ends in a spiral or canted state, 0.22 meV per spin below this order. That gain is 12.7% of the cooled state's energy. In that state the Co–Co pairs at 5.43 Å that are opposed in this order have a mean cosine of +0.11, and the Co–Co pairs at 5.43 Å that are parallel in this order have a mean cosine of +0.11.", "In a classical Monte Carlo (UppASD) the cooled state orders at 8.8 K, against 13 K in mean field. Since that state isn't the collinear order that was calculated, neither of its temperatures is given as a value."]}, "run_times": {"this_property": ["r²SCAN+U single point, 17 runs (spin-polarised): from 21 s to 57 s (both of those: 40 atoms, 24 k-points) on 16 vCPUs (AMD EPYC), summing to 8.6 min.", "r²SCAN+U single point (20 atoms, 48 k-points, spin-polarised): 34 s on 4 vCPUs (AMD EPYC).", "UppASD, classical Heisenberg Monte Carlo temperature scan with the model's ground state (4 spins and 32 couplings per cell, supercells of some thousands of spins): 35 s on 16 vCPUs (AMD EPYC).", "Together these used 2.5 vCPU-hours."]}}